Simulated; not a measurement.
{"formula": "ScIr2", "space_group": "Fd-3m", "property": "surface energy and work function", "of": {"face": "(1 0 0)", "termination": "half a plane of Sc, with 2 Ir at 0.92 Å beneath it as cut"}, "method": {"name": "r²SCAN on a slab", "program": "dft", "known_error": "In our r²SCAN tests, work functions were 0.2 eV too low on average and up to 0.7 (37 faces of 16 crystals), and five elements' mean surface energies within 21% of measurement; compounds' are untested."}, "notes": ["The surface stress is rough: in our test on one face of a metal, it went from 0.8 to 1.9 N/m with the mesh and the thickness.", "The cut leaves half of one plane on each side, and a face that ends in a whole plane can have very different values.", "The cut breaks 36.9 Sc–Ir (3.05 Å), 14.8 Ir–Ir (2.60 Å) and 7.4 Sc–Sc (3.19 Å) bonds per nm², for the two new faces together.", "The slab is bare and stoichiometric. A learned potential (PET-OMat) chose its cut and starting positions, from which r²SCAN relaxed it, with its middle held. A reconstruction may have been missed, and no other thickness was tried.", "The values leave out spin–orbit coupling.", "The remaining notes are on the crystal's structure and ground state.", "A real form can lie above another if it is made at high pressure or temperature. DFT can also misrank two forms, as r²SCAN puts rutile above anatase, and hcp Co above bcc."], "caution": "The crystal's structure or ground state is in some doubt; see the notes after the results.", "values": {"surface_energy_J_per_m2": 2.24, "work_function_eV": 4.28, "tensile_surface_stress_averaged_over_directions_N_per_m": 2.1, "outer_atoms_move_out_from_slab_middle_A": {"Sc": -0.34}}, "structure": {"origin_choice": 2, "cell": {"a": 7.359}, "sites": [["Sc", "8a", 0.125, 0.125, 0.125], ["Ir", "16d", 0.5, 0.5, 0.5]], "relaxed_in": "r²SCAN", "starting_structure": "a measured one from the Crystallography Open Database", "slab": {"atoms": 48, "thickness_A": 14.7, "surface_cell": {"a": 7.36, "b": 7.36, "gamma": 90.0}}}, "ground_state": {"method": "r²SCAN", "program": "dft", "energy_above_hull_meV_per_atom": 37, "magnetic_order": "none"}, "notes_on_the_results": {"notes": ["Another cut of this face gives 2.32 J/m², as the mean of its two sides.", "Another cut of this face gives 2.3 J/m².", "The remaining notes are on the crystal's structure and ground state.", "The crystal lies 37 meV per atom above another structure of this formula, one from OQMD in space group P6_3/mmc."]}, "run_times": {"this_property": ["The learned potential PET-OMat, first guess at the structure, which DFT may not use (6 atoms): 9 s on 4 vCPUs (AMD EPYC).", "The learned potential PET-OMat, screening and relaxations of candidate slabs, 4 runs (at most 112 atoms): from 62 s (1 face) to 4.0 min (7 faces) on 16 vCPUs, summing to 7.9 min.", "r²SCAN relaxation in a fixed cell, 9 runs (cell with vacuum): from 13 s (24 atoms, 49 k-points, 5 steps) to 3.0 min (60 atoms, 21 k-points, 6 steps) on 16 vCPUs, summing to 10 min.", "r²SCAN single point, 11 runs: from 14 s (24 atoms, 121 k-points, cell with vacuum) to 97 s (12 atoms, 1,100 k-points) on 16 vCPUs, summing to 9.2 min.", "r²SCAN single point, 4 runs: from 34 s (6 atoms, 1,936 k-points) to 2.8 min (12 atoms, 1,056 k-points) on 4 vCPUs, summing to 4.9 min.", "r²SCAN single point (48 atoms, 66 k-points, cell with vacuum): 6 s on one H100 GPU.", "Together these used 7.6 vCPU-hours and 6 s of an H100.", "These runs were for 9 cuts of its faces together."]}}